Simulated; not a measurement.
{"formula": "Ti2Rh3Ga", "space_group": "P-3m1", "property": "optical response and colour of a metal", "method": {"name": "r²SCAN", "program": "dft", "known_error": "In our tests on 21 metals, its reflectance near 633 nm missed the measured one by 4 percentage points in the median, but by 19 to 28 in copper, TiN and AuAl₂, and in an earlier test by 38 in VN."}, "notes": ["The spectrum is that of independent particles, without local fields or spin–orbit coupling. The free electrons' damping isn't calculated, but taken as 0.1 eV. The transitions between bands are smeared by 0.1 eV, and their lifetimes, which would smooth peaks and dips, are left out.", "A reflectance is a flat surface's at normal incidence, and the colour is that of its mirror reflection in daylight. They and ε are means over polarisations. The film is free-standing and has that mean ε, and the sunlight is AM1.5G. The sphere is far smaller than the wavelength, and a value for a range is a mean over photon energy. The dip is the lowest clear local minimum from 390 to 750 nm, and its place is only rough.", "The lowest plasmon is taken as the first energy at which ε₁ rises through zero with an ε₂ under 2, or under 5 if that zero is sharp. The strongest peak of energy loss can lie far higher. Over 8 eV ε₁ often grazes zero, so the plasmon can be many eV wide, and another zero could have counted. Its energy hasn't been tested against measurement."], "structure": {"cell": {"a": 4.299, "c": 10.716}, "sites": [["Ti", "1a", 0, 0, 0], ["Ti", "1b", 0, 0, 0.5], ["Ti", "2d", "1/3", "2/3", 0.1699], ["Rh", "2c", 0, 0, 0.2535], ["Rh", "2d", "1/3", "2/3", 0.4186], ["Rh", "2d", "1/3", "2/3", 0.9042], ["Ga", "2d", "1/3", "2/3", 0.6628]], "relaxed_in": "r²SCAN", "starting_structure": "a calculated one from the Alexandria database"}, "values": {"unscreened_plasma_energy_of_free_electrons_eV": 2.45, "least_unscreened_plasma_energy_over_polarisations_eV": 2.24, "polarisation_of_plasmon_and_onset": "across c", "lowest_plasmon_eV": 14.01, "interband_onset_eV": null, "reflectance_percent": {"450 nm": 47, "550 nm": 47, "633 nm": 45, "650 nm": 45}, "permittivity_at_633_nm": {"ε1": 9.8, "ε2": 17}, "dip_in_reflectance": {"wavelength_nm": 650, "reflectance_percent": 45}, "interband_ε2": {"0.5 eV": 57, "0.75 eV": 31, "1 eV": 22, "1.25 eV": 22, "1.5 eV": 21, "2 eV": 17, "3 eV": 21, "5 eV": 12}, "colour_CIELAB": {"L*": 74, "a*": 0, "b*": -1, "C*": 1}, "sunlight_absorbed_by_an_opaque_piece_percent": 48, "daylight_through_a_10_nm_film_percent": 24, "width_of_hyperbolic_range_eV": 0.0, "absorption_of_a_small_sphere_in_water_um2_per_um3": {"400 to 700 nm": 8.9, "700 to 1350 nm": 5.6}, "mean_interband_ε2_from_800_to_2500_nm": 27}, "ground_state": {"method": "r²SCAN", "program": "dft", "energy_above_hull_meV_per_atom": 48, "magnetic_order": "none"}, "notes_on_the_results": {"notes": ["The free electrons' plasma energy is 2.45 eV (2.6 across c and 2.2 along c). The plasmon is given for light polarised across c, where the crystal conducts best. That polarisation's ε₁ first rises through zero at 1.12 eV, but with an ε₂ of 20 that is too damped to count as a plasmon. The lowest zero that is sharp, or has little loss, is the plasmon at 14.01 eV.", "Up to 8 eV, the mean ε₂ of the transitions between bands has a local peak of 27 at 3.5 eV. For light polarised across c, the ε₂ of the transitions between bands is already over 1 at 0.3 eV, the lowest energy that is looked at, so no onset is given. A clear window, in which it stays under 1 just above the plasmon, is looked for only where the plasmon lies under 5 eV.", "The absorption of a small sphere of it in water has no strong, clear peak between 0.5 and 5 eV, but rises to 41 μm² per μm³ by 5 eV. The sphere's plasmon needs ε₁ near −3.5 and a small ε₂.", "From 0.76 eV to 1.11 eV, ε₁ is negative for one polarisation and positive for another, and that is the widest of several such stretches. But to count as hyperbolic it has to be larger in size than ε₂ in both, and no such range is 0.05 eV wide. Within that stretch it comes nearest at 0.90 eV, where ε is −11 + 27i across c and 9.2 + 23i along c."]}, "run_times": {"this_property": ["r²SCAN single point with independent-particle optics (12 atoms, 400 k-points, 192 bands, k·p interpolation between the k-points): 85 s on 4 vCPUs (AMD EPYC)."]}}